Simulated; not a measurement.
{"formula": "Zr5Fe2Pd", "space_group": "I4/mcm", "property": "Bader charges", "method": {"name": "r²SCAN, with Bader's analysis of the density", "program": "our DFT code", "known_error": "In our tests on over 100 crystals, our DFT code's and VASP's mean charges of an element differed by 0.01 e in the median, and by about 0.3 e at most, in perchlorates, where our DFT code's match a calculation with all the electrons."}, "notes": ["Sites are numbered by element in the order of the structure's list, and are given only where an element's atoms differ by 0.05 e or more.", "A Bader charge is not an oxidation state: in a salt it's usually smaller, and in an alloy it also counts how the atoms share the space.", "Our own script averages the atoms' charges, and gives any maximum of the density on a bond between two like atoms of a non-metal or metalloid to those atoms.", "Electrons between the atoms, as in an electride, count as an atom's unless the density has a maximum there.", "The remaining notes are on the crystal's structure and ground state.", "r²SCAN puts the magnetic metals Cr, Fe and Co too low in energy beside many of their compounds, so one that has been made can seem unstable, most of all where that element is among its competing phases.", "r²SCAN can give a metal moments that are too large, or that the real one lacks, and can choose the wrong order."], "values": {"mean_charges_e": {"Zr": 1.08, "Fe": -1.72, "Pd": -1.93}, "charges_of_unlike_sites_e": {"Zr1": 1.26, "Zr2": 1.03}, "mean_basin_volumes_Å3": {"Zr": 16.7, "Fe": 20.8, "Pd": 26.1}}, "structure": {"cell": {"a": 7.366, "c": 11.156}, "sites": [["Zr", "4c", 0, 0, 0], ["Zr", "16l", 0.156, 0.656, 0.143], ["Fe", "8h", 0.3665, 0.8665, 0], ["Pd", "4a", 0, 0, 0.25]], "relaxed_in": "r²SCAN", "starting_structure": "a calculated one from the Alexandria database"}, "ground_state": {"method": "r²SCAN", "program": "our DFT code", "energy_above_hull_meV_per_atom": 106, "magnetic_order": "antiferromagnetic"}, "run_times": {"this_property": ["Our DFT code, r²SCAN single point with Bader charges (32 atoms, 150 k-points, spin-polarised): 2.8 min on 16 vCPUs (Intel Xeon)."]}}